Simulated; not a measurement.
{"formula": "CdZn3Se4", "space_group": "Amm2", "property": "point defect", "of": {"defect": "interstitial H"}, "method": {"name": "r²SCAN+rVV10 supercell at one k-point, searched from several starting structures in PBEsol, corrected for its size, and set against HSE06's band edges", "program": "VASP 6.6.1, with our DFT code for the band edges and the permittivity, and pydefect 0.10.1 for the correction", "known_error": "Hydrogen's levels were 0.07 eV from measured ones on average in eight semiconductors; formation energies were 0.5 eV off for Schottky and Frenkel pairs, nearly all in halides, and a like calculation of neutral oxygen vacancies was 0.8 eV off."}, "notes": ["Charges from +1 to −1 were calculated, in a supercell of 48 atoms whose images lie 10.8 Å apart. There, at one mean-value k-point, away from Γ, VASP relaxed eleven defect structures with PBEsol, and then, with r²SCAN+rVV10, the best at each charge that the defect held. A relaxation stops, often at its first step in the second functional, once it is predicted to gain under 4 meV more in the first or 8 meV in the second, and that gain is counted. One that runs out of steps may have up to 50 meV left. The size correction (after Kumagai and Oba) uses a static permittivity of 9.6 to 9.7 by axis.", "H₂ is taken as no richer than at 1000 K and 1 bar, and all else is at 0 K.", "Only its likeliest places were calculated, so a lower one may have been missed. Only the nearest neighbours are listed, so longer bonds may be left out.", "The remaining notes are on the crystal's structure and ground state.", "The gap in r²SCAN+rVV10 is typically 20 to 30% too narrow, by our tests."], "caution": "The crystal's structure or ground state is in some doubt; see the notes after the results.", "values": {"host_band_gap_eV": 2.03, "stable_charges": [1, -1], "transition_levels": [{"charges": "+1/-1", "above_valence_band_eV": 1.36, "below_conduction_band_eV": 0.67}], "formation_energy_with_fermi_level_at_valence_band_top_eV": {"+1": 0.85, "0": 2.78, "-1": 3.57}, "formation_energy_with_fermi_level_in_mid_gap_eV": 1.87, "growth_for_these_energies": {"favours_the_defect": "most", "chemical_potentials_from_elements_at_0_K_eV": {"H": -0.71}, "in_equilibrium_with": ["H₂ gas at 1000 K and 1 bar"]}}, "structure": {"cell": {"a": 4.057, "b": 8.147, "c": 11.548}, "sites": [["Cd", "2a", 0, 0, 0], ["Zn", "2a", 0, 0, 0.4969], ["Zn", "4e", 0.5, 0.2486, 0.2477], ["Se", "2b", 0.5, 0, 0.3722], ["Se", "2b", 0.5, 0, 0.8606], ["Se", "4d", 0, 0.2381, 0.6284]], "relaxed_in": "r²SCAN+rVV10", "starting_structure": "a calculated one from the Materials Project"}, "ground_state": {"method": "r²SCAN+rVV10", "program": "our DFT code", "energy_above_hull_meV_per_atom": 19, "magnetic_order": "none"}, "notes_on_the_results": {"notes": ["Aligned by the mean electrostatic potential, HSE06's valence-band top lies 0.30 eV below r²SCAN+rVV10's, and its conduction-band bottom 0.27 eV above r²SCAN+rVV10's, whose gap is 1.46 eV with the supercell's settings. Unless it is said below, a deep level stays put while those edges move, so its depth changes by that edge's shift.", "The level (+1/−1) takes more than one electron at once (negative U), and there the charge 0 lies 0.56 eV higher.", "At a charge of +1, it has 1 Se at 1.50 Å. At a charge of −1, it has 2 Zn at 1.77 Å.", "The remaining notes are on the crystal's structure and ground state.", "Another structure of this formula, one from the Materials Project in space group P-43m, lies 6 meV per atom below the crystal."]}, "run_times": {"this_property": ["Our DFT code, r²SCAN single point, 2 runs (8 atoms): 9 s (54 k-points) and 20 s (224 k-points) on 4 vCPUs (AMD EPYC).", "Our DFT code, r²SCAN single point with band energies, 2 runs (8 atoms, 54 k-points): 8 s (bands at 4 k-points) and 14 s (bands at 76 k-points) on 4 vCPUs (AMD EPYC).", "Our DFT code, HSE06 single point (8 atoms, 54 k-points): 24 s on 16 vCPUs (AMD EPYC).", "Our DFT code, r²SCAN single point with band energies (8 atoms, 96 k-points, bands at 4 k-points): 11 s on 4 vCPUs (Intel Xeon).", "Our DFT code, r²SCAN DFPT Γ-point phonons, permittivity and Born charges with their ground state (8 atoms, 80 k-points, 539-point k-mesh for the density and further k-points of its own for the field's response): 2.6 min on 16 vCPUs (Intel Xeon).", "pydefect, finite-size charge corrections, 11 runs: 2 to 3 s each on 4 vCPUs, summing to 28 s.", "Its runs, timed or not, include those on the perfect crystal, and any on an element, but not those behind its hull of competing phases."]}}